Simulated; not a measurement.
{"formula": "Na2Mg(CO3)2", "space_group": "R-3", "property": "relaxed structure and ground state", "method": {"name": "SCAN", "program": "VASP 6.6.1", "in_general": "The crystal is relaxed with density functional theory in VASP, a plane-wave PAW code, using SCAN, a meta-GGA functional, with spin. DFT starts from a learned potential's guess (PET-MAD or PET-OMat) where that lies near the starting structure, and from the starting structure too where the guess goes far. A few collinear magnetic orders are tried wherever a moment survives, and the relaxation keeps the starting symmetry unless such an order lowers it. All this is at 0 K, for perfectly ordered crystals, without zero-point energy, spin–orbit coupling, a Hubbard U or long-range dispersion forces. VASP gives the energies, forces and stresses, and our own optimiser moves the atoms and the cell, with the stress corrected for the finite cutoff."}, "values": {"volume_Å3_per_atom": 10.18, "density_g_per_cm3": 2.82, "formation_energy_eV_per_atom": -2.079, "band_gap_eV": 5.3, "least_direct_gap_eV": 5.42, "magnetic_order": "none"}, "structure": {"cell": {"a": 4.9, "c": 16.151}, "sites": [["Na", "6c", 0, 0, 0.1962], ["Mg", "3a", 0, 0, 0], ["C", "6c", 0, 0, 0.4097], ["O", "18f", 0.0427, 0.4488, 0.2555]], "relaxed_in": "SCAN", "starting_structure": "a measured one from the Crystallography Open Database", "before_relaxation": {"space_group": "R-3", "cell": {"a": 4.942, "c": 16.406}, "sites": [["Na", "6c", 0, 0, 0.196], ["Mg", "3a", 0, 0, 0], ["C", "6c", 0, 0, 0.41], ["O", "18f", 0.0403, 0.4657, 0.2567]]}}, "measured": ["Measured at an unlisted temperature: a = 4.942 Å and c = 16.406 Å (American Mineralogist 58, 211, 1973; COD 9000298). The relaxed volume is 3.2% smaller. In the measured cell, the relaxed fractional coordinates put every atom within 0.10 Å of its measured place."], "notes_on_the_results": {"notes": ["Relaxed Na₂Mg(CO₃)₂: space group R-3, 11 atoms in the primitive cell, 10.18 Å³ per atom, 2.82 g/cm³", "Neighbours: Na has 6 O (3 at 2.31 and 3 at 2.52 Å) [3 more O at 2.97 Å]. Mg has 6 O at 2.06 Å [MgO₆ octahedron, angles 87 to 93°]. C has 3 O at 1.28 Å. O has 1 C at 1.28 Å, 1 Mg at 2.06 Å and 2 Na at 2.31 and 2.52 Å. The shortest Na–Na distance is 2.99 Å and Na–Mg 3.17 Å.", "Formation energy: −2.079 eV per atom, from bcc Na (space group Im-3m), hcp Mg (space group P6_3/mmc), graphite (space group P6_3/mmc) and O₂ molecules.", "Magnetism: no moments survive from a start with parallel spins.", "Band gap (SCAN): 5.30 eV, indirect, from the zone-boundary point k = (0.5, 0, 0.5) to Γ. The least direct gap is 5.42 eV, at Γ. Here k is in the reciprocal axes of the conventional cell."]}, "run_times": {"this_calculation": ["VASP, SCAN single point, 2 runs (11 atoms): 2.5 min (50 k-points, spin-polarised, light settings) and 5.3 min (196 k-points) on 4 vCPUs (AMD EPYC).", "The learned potential PET-OMat, finite-difference Hessian to precondition DFT's relaxation (11 atoms): 8 s on 4 vCPUs (AMD EPYC).", "VASP, SCAN relaxation (11 atoms, 50 k-points, 4 steps): 7.4 min on 4 vCPUs (AMD EPYC).", "VASP, SCAN single point with band energies (11 atoms, 98 k-points, bands at 170 k-points): 15 min on 4 vCPUs (AMD EPYC).", "Together these used 2.0 vCPU-hours."]}}